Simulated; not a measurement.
{"formula": "MgNiSn3", "space_group": "C2/m", "property": "Mössbauer parameters", "of": {"nucleus": "119Sn"}, "method": {"name": "r²SCAN", "program": "dft", "known_error": "In our tests its isomer shifts missed 27 measured ones by 0.12 mm/s on average, and its splittings were typically a quarter off, and too large for tin(II)."}, "notes": ["The parameters are for atoms at rest. Velocities are for the γ ray of 23.87 keV. The splitting has the sign of eQVzz, for the excited level's tabulated quadrupole moment Q of −132 mb (Stone, IAEA, INDC(NDS)-0833, 2021). A site's number counts its element's sites in the structure's order.", "The isomer shift is against CaSnO₃ or SnO₂, from the density at the nucleus by a straight line that is fitted to the measured shifts of 27 sites. How well it ranks similar crystals hasn't been tested.", "Spin–orbit coupling is left out, which can move the gradients at and beside Sn. In our tests it moved some heavy elements' by next to nothing, and Bi's in Bi₂Se₃ by over half.", "Where the asymmetry is near 1, the signs and Vzz's axis say little.", "The remaining notes are on the crystal's structure and ground state.", "r²SCAN puts grey tin, the reference for Sn, about 0.1 eV per atom too far below white tin, the metal (against the real difference in Mehl et al., arXiv:2010.07168). So a metal's formation energy can be about 0.1 eV too high for each Sn atom, as our fit to measured intermetallics also finds, with a wide scatter. That changes its energy above the hull only where elemental Sn is a competing phase."], "values": {"sites": {"Sn1": {"isomer_shift_mm_per_s": 2.55, "quadrupole_splitting_mm_per_s": 2.1, "Vzz_1e21_V_per_m2": -22.9, "asymmetry": 0.83, "Vzz_axis": "at 43° to its shortest bond (to Ni)"}, "Sn2": {"isomer_shift_mm_per_s": 2.32, "quadrupole_splitting_mm_per_s": 1.04, "Vzz_1e21_V_per_m2": -12.5, "asymmetry": 0.1, "Vzz_axis": "at 50° to its shortest bond (to Ni)"}, "Sn3": {"isomer_shift_mm_per_s": 2.35, "quadrupole_splitting_mm_per_s": 1.1, "Vzz_1e21_V_per_m2": -13.0, "asymmetry": 0.31, "Vzz_axis": "towards a neighbouring Ni"}}, "mean_isomer_shift_mm_per_s": 2.4}, "structure": {"cell": {"a": 20.782, "b": 3.463, "c": 6.336, "beta": 103.03}, "sites": [["Mg", "4i", 0.0835, 0, 0.125], ["Ni", "4i", 0.3465, 0, 0.0941], ["Sn", "4i", 0.1417, 0, 0.599], ["Sn", "4i", 0.2261, 0, 0.1839], ["Sn", "4i", 0.4767, 0, 0.2602]], "relaxed_in": "r²SCAN", "starting_structure": "a calculated one from the Alexandria database"}, "ground_state": {"method": "r²SCAN", "program": "dft", "energy_above_hull_meV_per_atom": 144, "magnetic_order": "none"}, "notes_on_the_results": {"notes": ["By Löwdin's projections, Sn1's valence shell holds 1.69 s and 2.57 p electrons, of which the p orbital along the axis of Vzz holds 1.09 electrons, and the two across it 0.74 each on average; Sn2's valence shell holds 1.62 s and 2.72 p electrons, of which the p orbital along the axis of Vzz holds 1.04 electrons, and the two across it 0.84 each on average; Sn3's valence shell holds 1.66 s and 3.01 p electrons, of which the p orbital along the axis of Vzz holds 1.11 electrons, and the two across it 0.95 each on average. These counts move charge from anions to cations, so they compare only between sites with like neighbours, and to about 0.03 electron. In our tests such counts followed large changes of a gradient, but not always those of about 10%. In a few test crystals an s electron was worth about +3.6 mm/s of shift, and a p electron −0.4.", "The remaining notes are on the crystal's structure and ground state.", "The crystal's relaxation began in space group P-1 with 10 atoms in the primitive cell, and ended within 0.03 Å of the higher symmetry of space group C2/m."]}, "run_times": {"this_property": ["r²SCAN single point with electric field gradients, 2 runs (10 atoms): 47 s (912 k-points) and 2.7 min (1,848 k-points) on 16 vCPUs (Intel Xeon).", "r²SCAN single point (10 atoms, 448 k-points): 36 s on 16 vCPUs (Intel Xeon).", "Together these used 65 vCPU-minutes."]}}